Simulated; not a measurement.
{"formula": "BaAl", "space_group": "R-3m", "property": "relaxed structure and formation energy", "method": {"name": "r²SCAN+rVV10", "program": "dft", "known_error": "On layered crystals in our tests, it missed measured formation enthalpies by 0.08 eV per atom and volumes by 1.9% on average. Its competing phases and elements may have used any of our builds. Put on one zero, their energies agreed within 0.13 meV per atom in nine of ten, but about one magnetic run in fifty ended in another state."}, "notes": ["A learned potential took the relaxation's first steps, and DFT finished it. No distortion of lower symmetry was looked for, except any that an order of spins or orbitals brings, so the crystal may be unstable against one.", "The states at the Fermi level are averaged over about 0.1 eV.", "The formation energy is relative to bcc Ba and fcc Al."], "caution": "Some of these results are doubtful; see the notes after them.", "values": {"formation_energy_eV_per_atom": -0.247, "cohesive_energy_eV_per_atom": 3.23, "band_gap_eV": 0.0, "states_at_fermi_level_per_eV_per_atom": 0.42, "unenhanced_sommerfeld_coefficient_mJ_per_K2_per_mol_of_atoms": 1.0, "density_g_per_cm3": 3.28, "volume_Å3_per_atom": 41.58, "magnetic_order": "antiferromagnetic", "kind_of_order_is_decided_in_this_method": true, "net_moment_μB_per_formula_unit": 0.0, "dimensions_of_bonding": 2, "is_polar": false, "nearest_neighbours_Å": {"Al–Al": 2.64, "Ba–Al": 3.59}, "neighbours": {"Ba": "6 Al (3 at 3.59 and 3 at 3.60 Å) and 6 Ba at 4.58 Å", "Al": "3 Al at 2.64 Å and 6 Ba (3 at 3.59 and 3 at 3.60 Å)"}, "energy_above_hull_meV_per_atom": null}, "measured": ["Measured on BaAl (phase not stated): density 3.924 g/cm³ (X-ray density)."], "structure": {"cell": {"a": 4.575, "c": 27.523}, "sites": [["Ba", "6c", 0, 0, 0.0887], ["Al", "6c", 0, 0, 0.3331]], "relaxed_in": "r²SCAN+rVV10", "before_relaxation": {"source": "a calculated one from the Alexandria database", "space_group": "R-3m", "cell": {"a": 4.58, "c": 27.698}, "sites": [["Ba", "6c", 0, 0, 0.0882], ["Al", "6c", 0, 0, 0.3332]]}}, "notes_on_the_results": {"notes": ["The energy above the hull has no value, since the competing phases weren't searched for spins that no one atom holds, which could lower them too. Nor were the elements, so the formation energy may be too low. The crystal's state without spin lies at least 28 meV per atom above the hull, by our list of measured and predicted phases in the same method, and perhaps much more.", "The strongest bonds, judged by their lengths, form layers, and the shortest contact between those is Ba–Ba at 5.04 Å.", "The spin density's absolute value adds up to 0.28 μB per formula unit, and the moments within atomic spheres, without their signs, to 0.02. Before it's relaxed, this state lies 1.5 meV per atom below the one without spin, and 1.5 on a finer k-mesh. Another pattern of the spins is too close in energy to rank, so the pattern is in doubt, and with it the bands near the Fermi level. DFT often gives a metal weak moments that the real one lacks, so this one's may not be real.", "In its magnetic order, a distortion strains the crystal by up to 0.3%, which is averaged out in the structure that is given."]}, "run_times": {"relaxation_and_ground_state": ["The learned potential PET-MAD, first guess at the structure, which DFT may not use (4 atoms): 16 s on 4 vCPUs (AMD EPYC).", "r²SCAN+rVV10 single point, 8 runs: from 5 s (4 atoms, 242 k-points, light settings) to 22 s (8 atoms, 121 k-points, spin-polarised, light settings) on 4 vCPUs (AMD EPYC), summing to 99 s.", "r²SCAN+rVV10 single point, 2 runs (8 atoms, 128 k-points, spin-polarised, light settings): 8 s each on 16 vCPUs (AMD EPYC).", "r²SCAN+rVV10 relaxation (4 atoms, 256 k-points, 6 steps): 12 s on 4 vCPUs (AMD EPYC).", "r²SCAN+rVV10 relaxation (4 atoms, 1,350 k-points, 4 steps): 11 s on 16 vCPUs (AMD EPYC).", "r²SCAN+rVV10 single point, 5 runs (8 atoms, spin-polarised): from 2.0 min to 8.3 min (both of those: 968 k-points) on 16 vCPUs (Intel Xeon), summing to 29 min.", "r²SCAN+rVV10 single point, 12 runs: from 8 s (4 atoms, 128 k-points, light settings) to 50 s (8 atoms, 64 k-points, spin-polarised, light settings) on 4 vCPUs (Intel Xeon), summing to 5.4 min.", "r²SCAN+rVV10 relaxation (8 atoms, 270 k-points, spin-polarised, 6 steps): 59 s on 16 vCPUs (Intel Xeon).", "r²SCAN+rVV10 single point with band energies (8 atoms, 968 k-points, bands at 216 k-points, spin-polarised): 10 min on 16 vCPUs (Intel Xeon).", "Together these used 11 vCPU-hours."]}}